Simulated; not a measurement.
{"formula": "Zn0.633Mg0.367O", "space_group": "P6_3mc", "property": "random alloy", "of": {"alloy": "Zn1-xMgxO", "x": 0.367}, "method": {"name": "r²SCAN on a special quasirandom cell of 120 atoms, at 0 K and without the entropy of mixing; the gap is HSE06's without spin–orbit coupling, self-consistent on one k-point, plus what a dense mesh adds in the end members, and with degenerate band edges averaged", "program": "The DFT code, and icet 4.0 for the arrangement", "known_error": "In our tests on 31 oxides and halides of Zn, Cd, Ga, In, Ge, Sn or Sb, HSE06's gap was nearly always narrower than the measured one, by 0.55 eV on average; in 15 alloys, mostly of tetrahedral semiconductors, its bowing was 0.2 eV off on average."}, "notes": ["Among measured and predicted phases the hull is of ZnO (P6_3mc) and MgO (Fm-3m), and lies 42 meV per atom below the end members in this structure, from which the mixing energy is taken.", "The distances are means over each shared site's 4 nearest atoms.", "The formation energy is relative to hcp Zn, hcp Mg and O₂ molecules.", "Our list of phases has no other structure of this formula, so none was compared."], "values": {"band_gap_eV": 3.37, "band_gap_with_spin_orbit_eV": 3.36, "gap_type": "direct", "valence_top_at": "Γ", "conduction_bottom_at": "Γ", "bowing_at_this_x_eV": 0.52, "end_members_gaps_in_this_structure_eV": {"ZnO": 2.53, "MgO": 5.15}, "mixing_energy_meV_per_atom": -3.6, "interaction_parameter_eV_per_shared_site": -0.031, "formation_energy_eV_per_atom": -2.088, "density_g_per_cm3": 4.66, "volume_Å3_per_atom": 11.81, "volume_above_vegards_law_percent": 0.1, "mean_nearest_neighbour_distances_Å": {"Zn–O": 1.98, "Mg–O": 1.97}}, "structure": {"cell": {"a": 3.248, "c": 5.169}, "sites": [[{"Zn": 0.633, "Mg": 0.367}, "2b", "1/3", "2/3", 0], ["O", "2b", "1/3", "2/3", 0.3834]], "relaxed_in": "r²SCAN", "starting_structure": "one between the relaxed ZnO and MgO, both begun in the structure of ZnO, which is a measured one from the Crystallography Open Database"}, "ground_state": {"method": "r²SCAN", "program": "dft", "energy_above_hull_meV_per_atom": 38}, "notes_on_the_results": {"notes": ["The structure is the supercell's average, in ZnO's symmetry, and the atoms lie up to 0.04 Å from its sites. A learned potential took the relaxation's first steps, and DFT finished it."]}, "run_times": {"this_property": ["r²SCAN single point, 7 runs (4 atoms): from 4 s (968 k-points) to 8 s (240 k-points) on 4 vCPUs, summing to 40 s.", "r²SCAN relaxation, 4 runs (4 atoms): from 4 s (245 k-points, 5 steps) to 5 s (144 k-points, 2 steps) on 4 vCPUs, summing to 19 s.", "r²SCAN relaxation (120 atoms, 2×2×2 k-mesh, 4 steps): 72 s on 16 vCPUs (AMD EPYC).", "r²SCAN single point with band energies, 6 runs (4 atoms): from 3 s (30 k-points, bands at 2 k-points) to 6 s (245 k-points, bands at 125 k-points) on 4 vCPUs, summing to 25 s.", "r²SCAN single point with band energies (120 atoms, 1 k-point, bands at 1 k-point): 15 s on 16 vCPUs (AMD EPYC).", "The learned potential PET-MAD, first guess at the structure, which DFT may not use (4 atoms): 16 s on 4 vCPUs (Intel Xeon).", "The learned potential PET-MAD, relaxations of the shaken end members, with the choice of their supercell (120 atoms): 40 s on 4 vCPUs (Intel Xeon).", "HSE06 single point with band energies, 4 runs (4 atoms, bands at 2 k-points): from 4 s (30 k-points) to 9 s (144 k-points) on 16 vCPUs (AMD EPYC), summing to 28 s.", "icet and the learned potential PET-MAD, search for a special quasirandom structure, and its relaxation to start DFT from (120 atoms): 61 s on 4 vCPUs (AMD EPYC).", "r²SCAN+SOC single point with band energies, 2 runs (4 atoms, 30 k-points, bands at 2 k-points): 7 s each on 4 vCPUs (AMD EPYC).", "HSE06 single point with unfolded bands (120 atoms, 1 k-point, bands at 1 k-point): 8.9 min on 16 vCPUs (AMD EPYC).", "Together these used 3.1 vCPU-hours.", "Its runs, timed or not, include those on its pure end members."]}}